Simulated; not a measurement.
{"material": "amorphous Ge₁₅As₉Se₆₉S₇", "family": "selector and phase-change alloys", "design": {"base": "Se", "second": "Ge", "second_percent": 15, "third": "As", "third_percent": 9, "fourth": "S", "fourth_percent": 7}, "nominal_atomic_percent": {"As": 9.0, "Ge": 15.0, "S": 7.0, "Se": 69.0}, "method": "One cell of this glass, which learned potentials quenched from the melt and DFT then relaxed. One cell's values scatter about the glass's. The melts were cooled under a load, which was chosen to bring six trial glasses near their measured densities. So fast a quench leaves more disorder than a real glass has, and the composition may really crystallise or unmix. VASP then calculated the cells in r²SCAN+rVV10 at one k-point, without spin. A cell counts as relaxed if no force is over 0.15 eV/Å. A learned potential proposes how the ions follow a strain or a field, and directions in which it slides are pinned. That can leave one cell's modulus a fifth too high. The moduli are Voigt's averages, an upper bound. Neighbours are counted within 0.4 Å of the sum of their covalent radii but not across four-membered rings, and their means are over the atoms. The mean bond length averages each kind of bond's median. The formation energy is from the elements' crystals and molecules, whose runs had their own cutoff and k-meshes, with no correction. The electrons' responses are plain r²SCAN's. The spectrum is of independent electrons on a finer mesh, with the empty bands raised by HSE06's shift. Tauc's line is fitted where α is 100,000 to 400,000 per cm. The index is at 1550 nm, from that spectrum alone. The index leaves out the defects' absorption, below the Tauc gap or under 0.25 eV in r²SCAN. A nearly gapless cell's index can be a fifth from the others'.", "check_against_measurements": {"summary": "Against measurements on chalcogenide films and glasses, this method's mean error, and its root-mean-square error in a change, were: density 3% low and 4% (32 cases, and 1 with no value); Young's modulus 14% low and 20% (32 cases); index 7% high and 11% (18 cases); dielectric constant κ 4% high and 24% (8 cases, and 2 with no value); Tauc gap 22% low and 29% (27 cases). Over amorphous materials of all sorts, they were 1% high and 2% for 50 bond lengths, and 1% high and 13% for 53 coordination numbers. Between like materials the Tauc gap did no better than predicting no change. There were too few cases to judge dielectric constant κ. No formation energy or thermal conductivity was compared.", "properties": {"density": {"bar": "met", "least_change_taken_as_resolved": "10%"}, "Young's modulus": {"bar": "missed, with an error in a change of 20%, against a bar of 13% and 44% for predicting no change", "least_change_taken_as_resolved": "22%"}, "refractive index": {"bar": "missed, with an error in a change of 11%, against a bar of 3.5% and 22% for predicting no change", "least_change_taken_as_resolved": "13%"}, "mean bond length": {"bar": "missed, with an error in a change of 2.7% among films, against a bar of 2% and 22% for predicting no change", "least_change_taken_as_resolved": "4%"}, "mean coordination number": {"bar": "missed, with an error in a change of 13% (15% among films), against a bar of 10% and 69% for predicting no change", "least_change_taken_as_resolved": "17%"}}, "failed": {"Tauc gap, between like materials": "an error in a change of 29%, against a bar of 9% and 24% for predicting no change"}}, "atoms_in_the_cell": {"As": 8, "Ge": 15, "S": 7, "Se": 68}, "density_g_per_cm3": 4.122, "youngs_modulus_gpa": 13.423, "mean_coordination": 2.367, "mean_bond_length_angstrom": 2.369, "formation_energy_ev_per_atom": -0.08, "bulk_modulus_gpa": 10.815, "shear_modulus_gpa": 5.19, "failures": [], "structure_from_the_learned_potential": {"cubic_cell_side_angstrom": 14.319, "positions_angstrom": {"As": [[1.211, 0.315, 2.95], [12.839, 11.007, 13.775], [1.159, 1.664, 14.152], [7.128, 7.82, 3.121], [6.962, 13.045, 14.027], [3.365, 8.052, 3.192], [2.488, 8.645, 8.346], [9.601, 0.478, 3.375]], "Ge": [[7.871, 2.268, 0.562], [11.966, 1.651, 10.855], [8.951, 6.477, 8.898], [1.894, 5.078, 13.959], [4.244, 0.024, 5.714], [0.783, 5.802, 2.806], [8.715, 5.76, 0.864], [2.379, 12.067, 7.725], [1.614, 12.32, 14.18], [8.778, 6.409, 12.354], [4.794, 10.557, 1.496], [9.08, 10.332, 8.877], [9.815, 0.539, 12.671], [11.006, 10.595, 11.251], [4.711, 2.312, 8.303]], "S": [[0.685, 10.49, 13.296], [10.08, 7.169, 10.711], [6.949, 3.544, 5.387], [12.228, 12.304, 11.969], [10.036, 4.994, 13.556], [11.322, 10.289, 9.048], [8.181, 2.053, 12.681]], "Se": [[2.612, 13.263, 4.373], [0.642, 4.922, 5.015], [2.485, 3.112, 12.753], [3.449, 2.154, 6.293], [2.053, 10.1, 6.448], [10.676, 0.72, 7.028], [1.312, 14.1, 12.631], [4.609, 12.787, 7.447], [10.217, 12.856, 6.383], [11.861, 9.014, 12.79], [10.139, 0.213, 10.325], [6.603, 2.018, 3.797], [2.88, 1.079, 1.431], [13.687, 13.401, 8.984], [8.163, 7.842, 14.141], [4.036, 10.73, 10.719], [7.026, 11.403, 1.536], [12.323, 7.399, 5.927], [4.722, 9.243, 8.998], [12.837, 10.791, 4.564], [6.803, 4.348, 1.099], [12.655, 5.122, 5.318], [1.006, 8.152, 2.554], [11.922, 1.483, 13.227], [13.266, 4.73, 1.754], [6.593, 14.177, 10.115], [3.217, 7.021, 6.738], [3.605, 10.434, 3.546], [2.834, 6.988, 12.943], [9.872, 4.867, 7.353], [8.629, 10.767, 11.183], [2.732, 4.847, 1.856], [10.478, 9.601, 2.039], [11.742, 13.874, 2.571], [13.819, 5.395, 13.882], [9.968, 2.198, 1.727], [10.57, 10.232, 4.3], [6.68, 5.679, 11.598], [11.525, 3.962, 10.612], [6.28, 0.615, 1.101], [0.641, 13.556, 7.019], [7.68, 4.638, 9.75], [3.378, 1.174, 9.921], [5.207, 4.838, 4.876], [1.92, 11.54, 10.02], [9.843, 6.054, 2.931], [8.216, 12.081, 7.491], [8.13, 8.406, 7.782], [4.838, 4.652, 8.687], [0.454, 12.56, 1.9], [10.221, 2.069, 5.077], [11.496, 7.501, 2.08], [11.959, 4.331, 8.338], [7.356, 9.746, 4.244], [6.467, 14.28, 4.877], [2.441, 6.205, 10.732], [13.37, 7.726, 9.809], [0.123, 5.789, 10.6], [4.76, 8.167, 1.179], [5.158, 1.12, 11.456], [3.964, 11.925, 14.066], [14.057, 1.273, 9.807], [9.384, 13.038, 14.134], [6.161, 6.985, 5.117], [13.95, 7.874, 7.521], [6.949, 1.451, 8.398], [2.612, 5.085, 7.899], [12.769, 13.173, 4.552]]}}, "structure_relaxed_by_dft": {"cubic_cell_side_angstrom": 14.316, "positions_angstrom": {"As": [[1.214, 0.27, 3.024], [12.91, 10.845, 13.86], [1.185, 1.656, 14.241], [7.246, 8.039, 3.27], [6.961, 13.006, 14.036], [3.326, 7.972, 3.136], [2.492, 8.641, 8.415], [9.618, 0.501, 3.368]], "Ge": [[7.857, 2.256, 0.532], [12.004, 1.628, 10.902], [9.02, 6.476, 8.9], [1.917, 5.137, 13.908], [4.229, 0.019, 5.753], [0.721, 5.77, 2.789], [8.655, 5.733, 0.872], [2.354, 12.112, 7.8], [1.641, 12.321, 14.215], [8.833, 6.456, 12.349], [4.78, 10.518, 1.494], [9.143, 10.348, 8.926], [9.841, 0.502, 12.689], [11.06, 10.582, 11.294], [4.746, 2.382, 8.225]], "S": [[0.766, 10.465, 13.316], [10.219, 7.102, 10.702], [6.879, 3.58, 5.357], [12.233, 12.259, 12.169], [10.024, 4.991, 13.586], [11.383, 10.416, 9.07], [8.22, 2.037, 12.656]], "Se": [[2.638, 13.199, 4.406], [0.578, 4.799, 4.968], [2.43, 3.097, 12.764], [3.419, 2.168, 6.235], [2.032, 10.118, 6.54], [10.895, 0.642, 6.947], [1.329, 14.102, 12.676], [4.595, 12.833, 7.528], [10.157, 12.806, 6.347], [11.971, 8.915, 12.71], [10.246, 0.109, 10.362], [6.579, 2.01, 3.779], [2.9, 1.04, 1.52], [13.617, 13.396, 8.995], [8.155, 7.851, 14.16], [4.092, 10.783, 10.693], [7.016, 11.405, 1.582], [12.176, 7.247, 5.79], [4.755, 9.237, 8.985], [12.84, 10.729, 4.316], [6.738, 4.31, 1.041], [12.578, 4.939, 5.248], [0.931, 8.13, 2.617], [11.929, 1.479, 13.281], [13.264, 4.715, 1.622], [6.576, 14.258, 10.125], [3.118, 7.079, 6.687], [3.619, 10.347, 3.553], [2.919, 6.957, 12.776], [9.89, 4.773, 7.397], [8.671, 10.662, 11.251], [2.73, 4.921, 1.828], [10.274, 9.519, 2.099], [11.848, 14.148, 2.642], [13.869, 5.584, 13.835], [9.924, 2.262, 1.751], [10.552, 10.162, 4.35], [6.706, 5.824, 11.57], [11.512, 3.923, 10.66], [6.243, 0.621, 1.052], [0.591, 13.551, 7.043], [7.656, 4.708, 9.735], [3.385, 1.34, 9.88], [5.184, 4.908, 4.716], [1.921, 11.516, 10.074], [9.776, 5.956, 2.961], [8.237, 12.129, 7.587], [8.252, 8.435, 7.771], [4.893, 4.74, 8.538], [0.466, 12.52, 1.93], [9.886, 2.014, 5.291], [11.375, 7.453, 2.084], [11.98, 4.299, 8.384], [7.33, 9.883, 4.519], [6.441, 14.285, 4.899], [2.455, 6.088, 10.603], [13.399, 7.814, 9.604], [0.101, 5.876, 10.461], [4.714, 8.142, 1.125], [5.143, 1.232, 11.442], [3.984, 11.958, 14.09], [14.078, 1.257, 9.844], [9.377, 13.012, 14.161], [6.129, 7.022, 5.12], [13.82, 7.91, 7.259], [6.969, 1.493, 8.376], [2.631, 5.06, 7.74], [12.764, 13.086, 4.543]]}}, "run_times": ["melt and quench on a learned NEP in LAMMPS, and an anneal on PET-MAD-S 1.6, 6 runs (98 to 102 atoms): 680 to 751 s each on 4 vCPUs (Intel Xeon).", "r²SCAN+rVV10 relaxation in VASP, 6 runs (98 to 102 atoms): 417 to 1,526 s each on 16 vCPUs (AMD EPYC).", "r²SCAN response to a field in VASP, 3 runs (98 to 102 atoms): 2,212 to 2,568 s each on 16 vCPUs (AMD EPYC).", "r²SCAN+rVV10 force constants in VASP, 3 runs (98 to 102 atoms): 590 to 783 s each on 16 vCPUs (AMD EPYC, Intel Xeon).", "r²SCAN+rVV10 elastic constants in VASP, 6 runs (98 to 102 atoms): 839 to 1,521 s each on 16 vCPUs (AMD EPYC, Intel Xeon).", "HSE06 levels in VASP, 4 runs (98 to 102 atoms): 233 to 1,281 s each on 16 vCPUs (AMD EPYC, Intel Xeon).", "r²SCAN optical spectrum in VASP, 4 runs (98 to 102 atoms): 783 to 1,015 s each on 16 vCPUs (AMD EPYC, Intel Xeon).", "r²SCAN response to a field in VASP, with no result: 101 s on 16 vCPUs (Intel Xeon)."]}